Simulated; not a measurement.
{"formula": "LiCo2O4", "space_group": "C2/c", "property": "relaxed structure and formation energy", "method": {"name": "r²SCAN+U (U = 2.3 eV on Co)", "program": "dft", "known_error": "On oxides and halides with a U in our tests, it missed measured formation enthalpies by 0.03 eV per atom and volumes by 1% on average. Its competing phases and elements may have used any of our builds. Put on one zero, their energies agreed within 0.13 meV per atom in nine of ten, but about one magnetic run in fifty ended in another state."}, "notes": ["A learned potential took the relaxation's first steps, and DFT finished it. No distortion of lower symmetry was looked for, except any that an order of spins or orbitals brings, so the crystal may be unstable against one.", "The hull is built from a list of measured and predicted phases of these elements, in the same method. Most of those were relaxed by a learned potential and then loosely by DFT, which in a few left the potential's cell as it was.", "The energies of the metals with a U, and of O₂, F₂ and Cl₂, each have a shift that is fitted to measured formation enthalpies.", "A label such as Co1 counts that element's sites, in the structure's order.", "The formation energy is relative to bcc Li, Co's fitted energy and O₂'s fitted energy.", "Its gap is called direct or indirect in the zone of the magnetic cell, which is twice as large as the crystal's primitive cell and folds its bands.", "In our tests on oxides, the gap in r²SCAN with a U missed measured ones by 0.5 eV on average, and was about as often too wide as too narrow.", "r²SCAN+U can choose the wrong magnetic order, or give one to a crystal that really has none.", "With a U, an order of the d orbitals can distort a crystal far more than it really does."], "caution": "Some of these results are doubtful; see the notes after them.", "structure": {"cell": {"a": 7.908, "b": 7.907, "c": 5.656, "beta": 134.32}, "sites": [["Li", "4e", 0, 0.3799, 0.25], ["Co", "4a", 0, 0, 0], ["Co", "4c", 0.25, 0.25, 0], ["O", "8f", 0.0002, 0.2408, 0.5297], ["O", "8f", 0.2238, 0.0156, 0.9671]], "relaxed_in": "r²SCAN+U (U = 2.3 eV on Co)", "before_relaxation": {"source": "a calculated one from the Open Quantum Materials Database", "space_group": "Fd-3m", "origin_choice": 2, "cell": {"a": 8.102}, "sites": [["Li", "8a", 0.125, 0.125, 0.125], ["Co", "16d", 0.5, 0.5, 0.5], ["O", "32e", 0.2589, 0.2589, 0.2589]]}}, "values": {"formation_energy_eV_per_atom": -1.4, "energy_above_hull_meV_per_atom": 7, "band_gap_eV": 1.5, "gap_is_direct": false, "least_direct_gap_eV": 1.52, "density_g_per_cm3": 4.96, "volume_Å3_per_atom": 9.04, "magnetic_order": "antiferromagnetic", "kind_of_order_is_decided_in_this_method": true, "net_moment_μB_per_formula_unit": 0.0, "dimensions_of_bonding": 3, "is_polar": false, "nearest_neighbours_Å": {"Co–O": 1.86, "Li–O": 1.9}, "neighbours": {"Li": "4 O (2 at 1.90 and 2 at 1.93 Å) [LiO₄ tetrahedron]", "Co1": "6 O (2 at 1.90 and 4 at 1.91 Å) [CoO₆ octahedron, angles 83 to 97°]", "Co2": "6 O (2 at 1.86, 2 at 1.87 and 2 at 1.91 Å) [CoO₆ octahedron, angles 83 to 97°]", "O1": "3 Co (1 at 1.87 and 2 at 1.91 Å) and 1 Li at 1.93 Å", "O2": "3 Co (1 at 1.86, 1 at 1.90 and 1 at 1.91 Å) and 1 Li at 1.90 Å"}, "shortest_distances_of_other_pairs_Å": {"Co–Co": 2.8, "Li–Co": 3.25, "Li–Li": 3.41}, "lowest_mixture_of_other_formulas": [{"formula": "LiCoO2", "space_group": "R-3m", "share_of_atoms": 0.571, "formation_energy_eV_per_atom": -1.699, "structure_is_from": "the Materials Project"}, {"formula": "Co3O4", "space_group": "Fd-3m", "share_of_atoms": 0.333, "formation_energy_eV_per_atom": -1.309, "structure_is_from": "the Materials Project"}, {"formula": "O2", "share_of_atoms": 0.095}], "energy_above_that_mixture_meV_per_atom": 7}, "notes_on_the_results": {"notes": ["The crystal's relaxation began in space group Fd-3m with 14 atoms in the primitive cell, and didn't keep that symmetry.", "Through its 4 O, Li shares corners with 12 Co. Through its 6 O, each Co shares edges with 6 Co, and corners with 6 Li.", "Another structure of this formula, one from the Materials Project in space group I4_1/amd, is level with the crystal, and has nearly the same volume.", "Another structure of this formula, one from the Materials Project in space group P2/m, lies 42 meV per atom above the crystal.", "Occupations of the d shells' natural orbitals, out of 1 for each spin, with U = 2.3 eV on Co: Co1, 0.99 × 2, 0.98, 0.34, 0.33 in both spins; Co2, majority 1.00 × 2, 0.99, 0.56, 0.53 and minority 1.00, 0.99, 0.50, 0.35, 0.16.", "The electrons with a U may settle in several states, and this is the lowest that a search found in this cell. The orbitals with a U have less symmetry than the starting structure, and the atoms were free to follow."]}, "run_times": {"relaxation_and_ground_state": ["r²SCAN+U single point, 22 runs: from 6 s (14 atoms, 4×4×4 k-mesh, spin-polarised) to 58 s (28 atoms, 32 k-points, spin-polarised, light settings) on 4 vCPUs (AMD EPYC), summing to 9.1 min.", "r²SCAN+U single point, 8 runs (spin-polarised, light settings): from 12 s (14 atoms, 192 k-points) to 1.8 min (28 atoms, 96 k-points) on 16 vCPUs (AMD EPYC), summing to 4.8 min.", "r²SCAN+U search for the lowest filling of the orbitals, 4 runs (spin-polarised, light settings): from 3.1 min (14 atoms, 3×3×3 k-mesh) to 6.8 min (14 atoms, 16 k-points) on 4 vCPUs (AMD EPYC), summing to 19 min.", "r²SCAN+U relaxation, 6 runs (spin-polarised): from 18 s (14 atoms, 4×4×4 k-mesh, 9 steps) to 1.9 min (28 atoms, 150 k-points, 7 steps) on 16 vCPUs (AMD EPYC), summing to 4.7 min.", "r²SCAN+U single point with band energies, 3 runs (28 atoms, 150 k-points, spin-polarised): from 27 s (bands at 21 k-points) to 40 s (bands at 110 k-points) on 16 vCPUs (AMD EPYC), summing to 98 s.", "Together these used 4.8 vCPU-hours."]}}